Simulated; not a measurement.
{"formula": "Ga2VCl8", "space_group": "C2/c", "property": "magnetic ground state among collinear orders", "method": {"name": "r²SCAN+U+rVV10 (U = 1 eV on V)", "program": "dft", "known_error": "On oxides and halides with a U in our tests, it told rightly whether a magnet has a net moment or is an antiferromagnet in 158 of 184, missed measured ordered moments by 0.3 μB on average, and gave an order to 10 of 11 that really have none. Its competing phases and elements may have used any of our builds. Put on one zero, their energies agreed within 0.13 meV per atom in nine of ten, but about one magnetic run in fifty ended in another state."}, "notes": ["The moments are spins alone, and a site's is that within a sphere whose radius is about 0.4 of its atom's shortest bond.", "In our tests on five chlorides and bromides, the gap in r²SCAN with a U was up to 1.5 eV too narrow."], "caution": "Some of these results are doubtful; see the notes after them.", "structure": {"cell": {"a": 16.984, "b": 7.465, "c": 11.709, "beta": 131.92}, "sites": [["Ga", "8f", 0.0903, 0.2572, 0.0367], ["V", "4e", 0, 1.0123, 0.25], ["Cl", "8f", 0.0718, 0.2264, 0.6913], ["Cl", "8f", 0.0886, 0.2564, 0.2236], ["Cl", "8f", 0.1594, 0.0095, 0.0298], ["Cl", "8f", 0.1666, 0.4949, 0.0532]], "relaxed_in": "r²SCAN+U+rVV10 (U = 1 eV on V)", "starting_structure": "a calculated one from the Alexandria database"}, "values": {"magnetic_order": "antiferromagnetic", "kind_of_order_is_decided_in_this_method": true, "net_moment_μB_per_formula_unit": 0.0, "site_moments_μB": {"V": [2.49, -2.49]}, "list_of_orders": [{"order": "spins opposed in all of the V–V pairs at 5.86 Å and half at 7.25 Å", "energy_meV_per_magnetic_atom": -1.8}, {"order": "the ground state's order (spins opposed in all of the V–V pairs at 5.86 Å and all at 7.25 Å)", "energy_meV_per_magnetic_atom": -1.7}, {"order": "spins opposed in all of the V–V pairs at 5.86 Å and none at 7.25 Å", "energy_meV_per_magnetic_atom": -1.7}, {"order": "spins opposed in half of the V–V pairs at 5.86 Å and all at 7.25 Å", "energy_meV_per_magnetic_atom": -1.0}, {"order": "parallel spins", "energy_meV_per_magnetic_atom": 0}]}, "ground_state": {"method": "r²SCAN+U+rVV10", "program": "dft", "energy_above_hull_meV_per_atom": 0}, "notes_on_the_results": {"notes": ["By their coarse meshes of k-points, the list's energies can be several meV off.", "Spins are opposed in all of the V–V pairs at 5.86 Å and in all at 7.25 Å. The spins form alternating (001) layers, 4.4 Å apart.", "This is the lowest state found from 15 collinear starts. The list's distances and energies, per V, are from rougher runs with fewer k-points, on the structure relaxed from parallel spins. With the full k-points, and relaxed only where that promised a gain, this state lies 1.7 meV per V below parallel spins. Relaxing this order promised next to no gain, so its structure is the one to which the parallel start relaxed. The list leaves out further states, from −0.9 up."]}}